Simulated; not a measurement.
{"formula": "Cu2MgO4", "space_group": "Cmcm", "property": "magnetic ordering temperature, exchange couplings and magnons", "method": {"name": "r²SCAN linear response, with a classical Monte Carlo", "program": "The DFT code and UppASD 6.0.2"}, "notes": ["The spins are turned slightly, with all the electrons free to relax, and the energy is mapped on E = −Σ J e·e over pairs of unit vectors, so a positive J favours parallel spins.", "The magnons are from linear spin-wave theory without anisotropy.", "The Curie–Weiss temperature is much rougher than an ordering temperature, and can have the wrong sign where couplings compete.", "A coupling's neighbours are the number of such pairs that an atom of its first site has, on average.", "With the same couplings, quantum spins S would have mean-field and Curie–Weiss temperatures (S + 1)/S times as large as these classical ones.", "An element's sites are numbered as they come in the structure.", "The remaining notes are on the crystal's structure and ground state.", "r²SCAN can choose the wrong magnetic order, or give one to a crystal that really has none."], "caution": "The crystal's structure or ground state is in some doubt; see the notes after the results.", "values": {"neel_temperature_K": 426, "mean_field_temperature_K": 727, "curie_weiss_temperature_K": -459, "model_keeps_the_order": true, "magnon_bandwidth_meV": 260, "fastest_magnon_speed_km_per_s": 90, "slowest_magnon_speed_km_per_s": 36, "mean_spins_with_what_they_induce_μB": {"Cu": 1.5}, "chief_couplings": [{"pair": "Cu–Cu", "distance_Å": 2.85, "neighbours": 1, "spins": "opposed", "J_meV": 5.8}, {"pair": "Cu–Cu", "distance_Å": 2.87, "neighbours": 2, "spins": "parallel", "J_meV": 12.2}, {"pair": "Cu–Cu", "distance_Å": 2.94, "neighbours": 2, "spins": "parallel", "J_meV": 12.4}, {"pair": "Cu–Cu", "distance_Å": 3.4, "neighbours": 1, "spins": "opposed", "J_meV": -6.3}, {"pair": "Cu–Cu", "distance_Å": 4.04, "neighbours": 2, "spins": "opposed", "J_meV": -71.0}, {"pair": "Cu–Cu", "distance_Å": 5.74, "neighbours": 2, "spins": "parallel", "J_meV": -6.7}]}, "structure": {"cell": {"a": 2.868, "b": 9.418, "c": 9.474}, "sites": [["Cu", "8f", 0, 0.3665, 0.0708], ["Mg", "4c", 0, 0.1084, 0.25], ["O", "4a", 0, 0, 0], ["O", "4c", 0, 0.46, 0.25], ["O", "8f", 0, 0.2742, 0.6141]], "relaxed_in": "r²SCAN", "starting_structure": "a calculated one from the Materials Project"}, "ground_state": {"method": "r²SCAN", "program": "dft", "energy_above_hull_meV_per_atom": 74, "magnetic_order": "antiferromagnetic"}, "notes_on_the_results": {"notes": ["In this calculation it is an insulator, with a gap of 0.33 eV. That is judged on a k-mesh, between whose points so narrow a gap may close. The moment on O3 (0.42 μB) counts as induced, and not as a spin. Induced moments are by Hirshfeld's partitioning.", "All of one atom's couplings add up to: Cu +188 meV. In such a sum each counts as positive where it favours this order. The model fades them out between 7 and 14 Å, and each sum is of the faded ones, though the chief couplings are given whole. In the model, parallel spins lie 153 meV per spin above this order, with the structure held.", "In the model this order is stable against every small turn, so no spiral, canting or other order lies lower.", "The response is on a k-mesh of 108 points, with a smearing of 0.05 eV.", "On Cu, r²SCAN's magnons are probably too high, as Sr₂CuO₂Cl₂'s are by nearly half.", "The remaining notes are on the crystal's structure and ground state.", "Another structure of this formula, one from the Materials Project in space group I4_1/a, lies 63 meV per atom below the crystal.", "Without a U, the gap in r²SCAN of a compound with moments on an open d shell can be several times too narrow."]}, "run_times": {"this_property": ["r²SCAN single point (28 atoms, 56 k-points, spin-polarised, light settings): 28 s on 4 vCPUs (Intel Xeon).", "r²SCAN single point with exchange couplings (28 atoms, 108 k-points, spin-polarised): 6.2 min on 16 vCPUs (Intel Xeon).", "UppASD, classical Heisenberg Monte Carlo temperature scan with the model's ground state and spin waves (8 spins and 1,392 couplings per cell, supercells of some thousands of spins): 4.5 min on 2 vCPUs (AMD EPYC).", "Together these used 1.8 vCPU-hours."]}}